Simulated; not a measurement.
{"formula": "MgCoCr4O8", "space_group": "I-4m2", "property": "refractive index and optical absorption", "method": {"name": "r²SCAN+U by independent particles, moved to HSE06's gap, without excitons, local fields, phonons or spin–orbit coupling", "program": "dft", "known_error": "We have no test on magnets, and in our tests on 54 other crystals with direct gaps over 1.2 eV, it missed the refractive index measured below the gap by 3% on average."}, "notes": ["In a magnet one shift for all transitions is crude, and those within an ion's own shell, which colour many such crystals, are missing. Its magnetic order, with its orbitals, has less symmetry than the given structure, and so adds to any difference between polarisations. Domains, or warmth, would average that part out.", "The onsets share the error of HSE06's gap. In our tests on 44 magnetic insulators of 3d metals, HSE06 missed the measured gap, mostly an edge of absorption, by 0.7 eV on average, and was usually too wide.", "The remaining notes are on the crystal's structure and ground state.", "In our tests on oxides, the gap in r²SCAN with a U missed measured ones by 0.5 eV on average, and was about as often too wide as too narrow.", "r²SCAN+U can choose the wrong magnetic order, or give one to a crystal that really has none."], "caution": "Some of these results are doubtful; see the notes after them.", "values": {"refractive_index_at_long_wavelengths": 2.05, "electronic_permittivity": 4.19, "refractive_index_at_589_nm": 2.1, "refractive_index_at_589_nm_by_polarisation": {"across c": 2.09, "along c": 2.1}, "abbe_number": 31, "onset_of_direct_absorption_at_1_per_μm_eV": 4.59, "onset_above_band_gap_eV": 0.18, "onset_of_direct_absorption_at_10_per_μm_eV": 4.76, "direct_absorption_at_589_nm_per_μm": 0, "efficiency_of_an_ideal_solar_cell_0.5_μm_thick_by_direct_absorption_percent": 0.0}, "structure": {"cell": {"a": 5.915, "c": 8.311}, "sites": [["Mg", "2a", 0, 0, 0], ["Co", "2c", 0, 0.5, 0.25], ["Cr", "8i", 0.2504, 0, 0.3743], ["O", "8i", 0.2263, 0, 0.6139], ["O", "8i", 0.2734, 0, 0.1347]], "relaxed_in": "r²SCAN+U (U = 2.3 eV on Co and 1 eV on Cr)", "starting_structure": "a calculated one from the Open Quantum Materials Database"}, "ground_state": {"method": "r²SCAN+U", "program": "dft", "energy_above_hull_meV_per_atom": 1, "magnetic_order": "antiferromagnetic"}, "notes_on_the_results": {"notes": ["Every transition is moved up by 1.42 eV, which makes the least direct gap 4.47 eV, as in HSE06. The band gap in HSE06 is 4.40 eV, and without phonons nothing is absorbed between the two.", "The transition across r²SCAN+U's least direct gap is weak: its Kane energy 2|p|²/m is 0.02 eV, as a mean over polarisations (0.03 across c and 0.00 along c). The first transition at that point whose mean Kane energy is 1 eV or more lies 2.32 eV higher.", "Some polarisation reaches 1 per μm at 4.57 eV, and at 4.66 eV all of them do, a spread of 0.09 eV. By axis, it is first reached at 4.62 eV across c and 4.57 eV along c.", "Up to 11 eV, the mean ε₂, smoothed, has a peak of 6.8 at 8.7 eV.", "The order of its spins splits polarisations that the given structure makes alike, so the spread of the onsets is unsure, and the birefringence may owe something to that order.", "The remaining notes are on the crystal's structure and ground state.", "The crystal's structure is within 0.1 Å of space group F-43m.", "In rougher runs, whose k-points may differ, another magnetic order has nearly the lowest one's energy, and a gap in r²SCAN+U that is about 0.3 eV narrower.", "In its magnetic order, a distortion strains the crystal by up to 0.4% and shifts atoms by up to 0.01 Å, which is averaged out in the structure that is given."]}, "run_times": {"this_property": ["HSE06 single point with band energies (28 atoms, 24 k-points, bands at 2 k-points, spin-polarised): 2.0 min on 16 vCPUs (AMD EPYC).", "r²SCAN+U single point with independent-particle optics, 2 runs (28 atoms, 256 k-points, spin-polarised): 5.4 min (1 k-point for the optics, 91 empty bands) and 40 min (120 empty bands) on 16 vCPUs (AMD EPYC).", "Together these used 13 vCPU-hours."]}}